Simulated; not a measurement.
{"formula": "Hf9Mo4Ni", "space_group": "P6_3/mmc", "property": "electric field gradients and quadrupole couplings", "method": {"name": "r²SCAN", "program": "our DFT code", "known_error": "In our tests on 74 crystals, 83 quadrupole couplings of various elements lay typically 10% from the measured ones, and within 25% four times in five, though small ones can be far off."}, "notes": ["The gradients are for atoms at rest. Vzz is the tensor's principal value of largest size. A coupling is the size of eQVzz/h, for the isotope's tabulated quadrupole moment Q (Stone, IAEA, INDC(NDS)-0833, 2021). A site's number counts its element's sites in the structure's order.", "Spin–orbit coupling is left out, which can move the gradients at and beside Hf. In our tests it moved some heavy elements' by next to nothing, and Bi's in Bi₂Se₃ by over half.", "The gradient at Ni is less sure than the known error says. In our repeats of gradients over 0.3 × 10²¹ V/m² that passed our other checks, our DFT code's and VASP's sizes differed by over a quarter at 17 of 48 sites of Ni and 12 of 44 of Ir, against 4% of all others."], "caution": "Some of these results are doubtful; see the notes after them.", "structure": {"cell": {"a": 8.668, "c": 8.41}, "sites": [["Hf", "6h", 0.542, 0.084, 0.25], ["Hf", "12k", 0.2006, 0.4012, 0.0575], ["Mo", "2a", 0, 0, 0], ["Mo", "6h", 0.8888, 0.7776, 0.25], ["Ni", "2c", "1/3", "2/3", 0.25]], "relaxed_in": "r²SCAN", "starting_structure": "a calculated one from the Materials Project"}, "values": {"sites": {"Hf1": {"Vzz_1e21_V_per_m2": -22.3, "asymmetry": 0.53, "Vzz_axis": "at right angles to c (towards a neighbouring Mo)", "isotope": "177Hf", "quadrupole_coupling_size_MHz": 1818, "highest_NQR_line_MHz": 378}, "Hf2": {"Vzz_1e21_V_per_m2": -14.4, "asymmetry": 0.27, "Vzz_axis": "at 13° to its shortest bond (to Ni)", "isotope": "177Hf", "quadrupole_coupling_size_MHz": 1173, "highest_NQR_line_MHz": 249}, "Mo1": {"Vzz_1e21_V_per_m2": 9.32, "asymmetry": 0.0, "isotope": "95Mo", "quadrupole_coupling_size_MHz": 4.96, "highest_NQR_line_MHz": 1.49}, "Mo2": {"Vzz_1e21_V_per_m2": -3.5, "asymmetry": 0.28, "isotope": "95Mo", "quadrupole_coupling_size_MHz": 1.86, "highest_NQR_line_MHz": 0.55}, "Ni": {"Vzz_1e21_V_per_m2": 7.09, "asymmetry": 0.0, "isotope": "61Ni", "quadrupole_coupling_size_MHz": 27.8, "highest_NQR_line_MHz": 13.9}}}, "ground_state": {"method": "r²SCAN", "program": "our DFT code", "energy_above_hull_meV_per_atom": 0, "magnetic_order": "none"}, "notes_on_the_results": {"notes": ["At Mo1, Mo2 and Ni, a coarser mesh of k-points may change the gradient by up to a quarter, or by 0.04 × 10²¹ V/m² where it is small."]}, "run_times": {"this_property": ["Our DFT code, r²SCAN single point with electric field gradients, 2 runs (28 atoms): 33 s (5×5×5 k-mesh) and 56 s (6×6×6 k-mesh) on 16 vCPUs."]}}